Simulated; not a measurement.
{"formula": "InV9S12", "space_group": "R-3", "property": "electric field gradients and quadrupole couplings", "method": {"name": "r²SCAN", "program": "dft", "known_error": "In our tests on 74 crystals, none a known magnet or with a U, 83 quadrupole couplings lay typically 10% from the measured ones, but small ones can be far off, and in four salts with nearly degenerate d orbitals Fe's Mössbauer splittings were mostly 1.6 to 3 times too large."}, "notes": ["The gradients are for atoms at rest. Vzz is the tensor's principal value of largest size. A coupling is the size of eQVzz/h, for the isotope's tabulated quadrupole moment Q (Stone, IAEA, INDC(NDS)-0833, 2021). A site's number counts its element's sites in the structure's order.", "Spin–orbit coupling is left out, which can move the gradients at and beside In. In our tests it moved some heavy elements' by next to nothing, and Bi's in Bi₂Se₃ by over half.", "The remaining notes are on the crystal's structure and ground state.", "A non-collinear magnetic order, of which none was calculated, may be lower.", "r²SCAN can choose the wrong magnetic order, or give one to a crystal that really has none."], "caution": "Some of these results are doubtful; see the notes after them.", "structure": {"cell": {"a": 16.081, "c": 10.44}, "sites": [["In", "3a", 0, 0, 0], ["In", "3b", 0, 0, 0.5], ["V", "18f", 0.0497, 0.4584, 0.0847], ["V", "18f", 0.0545, 0.4595, 0.413], ["V", "18f", 0.0557, 0.4623, 0.7534], ["S", "18f", -0.0015, 0.6674, 0.0827], ["S", "18f", 0.0882, 0.8658, 0.5812], ["S", "18f", 0.0891, 0.8685, 0.9161], ["S", "18f", 0.0879, 0.8694, 0.2529]], "relaxed_in": "r²SCAN", "starting_structure": "a calculated one from the Alexandria database"}, "values": {"sites": {"In1": {"Vzz_1e21_V_per_m2": 5.99, "asymmetry": 0.01, "Vzz_axis": "along c", "isotope": "115In", "quadrupole_coupling_size_MHz": 112, "highest_NQR_line_MHz": 18.6}, "In2": {"Vzz_1e21_V_per_m2": 5.82, "asymmetry": 0.11, "Vzz_axis": "along c", "isotope": "115In", "quadrupole_coupling_size_MHz": 109, "highest_NQR_line_MHz": 18.1}, "V1": {"Vzz_1e21_V_per_m2": -3.81, "asymmetry": 0.44, "isotope": "51V", "quadrupole_coupling_size_MHz": 4.79, "highest_NQR_line_MHz": 1.01}, "V2": {"Vzz_1e21_V_per_m2": -3.84, "asymmetry": 0.3, "isotope": "51V", "quadrupole_coupling_size_MHz": 4.83, "highest_NQR_line_MHz": 1.03}, "V3": {"Vzz_1e21_V_per_m2": -4.37, "asymmetry": 0.26, "isotope": "51V", "quadrupole_coupling_size_MHz": 5.5, "highest_NQR_line_MHz": 1.17}, "S1": {"Vzz_1e21_V_per_m2": 3.28, "asymmetry": 0.21, "isotope": "33S", "quadrupole_coupling_size_MHz": 5.5, "highest_NQR_line_MHz": 2.77}, "S2": {"Vzz_1e21_V_per_m2": -2.71, "asymmetry": 0.9, "isotope": "33S", "quadrupole_coupling_size_MHz": 4.55, "highest_NQR_line_MHz": 2.56}, "S3": {"Vzz_1e21_V_per_m2": -3.0, "asymmetry": 0.74, "isotope": "33S", "quadrupole_coupling_size_MHz": 5.04, "highest_NQR_line_MHz": 2.74}, "S4": {"Vzz_1e21_V_per_m2": -2.21, "asymmetry": 0.69, "isotope": "33S", "quadrupole_coupling_size_MHz": 3.72, "highest_NQR_line_MHz": 2.0}}}, "ground_state": {"method": "r²SCAN", "program": "dft", "energy_above_hull_meV_per_atom": 36, "magnetic_order": "antiferromagnetic", "kind_of_order_is_decided_in_this_method": false}, "notes_on_the_results": {"notes": ["By Löwdin's projections, In1's p orbital along the axis of Vzz holds 0.18 electrons, and the two across it 0.31 each on average; In2's p orbital along the axis of Vzz holds 0.17 electrons, and the two across it 0.30 each on average. These counts move charge from anions to cations, so they compare only between sites with like neighbours, and to about 0.03 electron. In our tests an imbalance of under 0.2 electron followed the gradient poorly.", "The gradients are those of the magnetic state, whose order, uneven filling of the orbitals or slight distortion can give a site a gradient or an asymmetry that the structure's symmetry forbids. Where it makes a site's atoms differ, the largest is given. Vzz runs from −3.81 to +2.11 at V1, from −3.84 to +2.95 at V2, from −4.37 to −4.06 at V3, from +3.10 to +3.28 at S1, from −3.00 to −2.01 at S3 and from −2.21 to −1.98 at S4. An NQR line leaves out the hyperfine field of that order, which would split it.", "Where the asymmetry is near 1, Vzz's sign and axis say little.", "The remaining notes are on the crystal's structure and ground state.", "The magnetic order is undecided, since the lowest states are too close to rank with confidence.", "In its magnetic order, a distortion strains the crystal by up to 0.4% and shifts atoms by up to 0.08 Å, which is averaged out in the structure that is given.", "Calculated moments can open a gap as narrow as this crystal's in one that is really a metal, as r²SCAN's do in TaSe₂, though a real gap may also be wider."]}, "run_times": {"this_property": ["r²SCAN single point with electric field gradients (44 atoms, 4×4×4 k-mesh, spin-polarised): 3.8 min on 16 vCPUs (AMD EPYC).", "r²SCAN single point (44 atoms, 4×4×4 k-mesh, spin-polarised): 12 min on 16 vCPUs (Intel Xeon).", "Together these used 4.1 vCPU-hours."]}}